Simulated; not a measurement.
{"formula": "La2Hf2O5S2", "space_group": "I4/mmm", "property": "Seebeck coefficient against doping and temperature", "of": {"carriers": "holes"}, "method": {"name": "Boltzmann equation at a constant relaxation time, on HSE06's bands with spin–orbit coupling, as our own script fitted them to its levels and r²SCAN's", "program": "The DFT code and BoltzTraP2 26.3.1", "known_error": "In our only tests with gaps over 1 eV in r²SCAN, on three oxides and TiCoSb, whose gaps reach 2.2 eV, it fell short of all 14 measured coefficients, typically by a third. Our checks add no k-points between the lines that a note describes, so a value can occasionally be off by several times what they show, above all where many bands cross near an edge, as in a supercell."}, "notes": ["Each mass is that of one parabolic band with as many holes and the same conductivity or Seebeck coefficient.", "While one sign of carrier conducts, the coefficient depends on how the relaxation time changes with energy, and not on its length. The second set of values has scattering in proportion to the density of states, which in doped crystals missed measurements by more, nearly always falling short, and sometimes had the wrong sign.", "Doping only moves the Fermi level in the static crystal's bands, which is crude at 10²¹ per cm³. Phonon drag and polarons are left out, and whether the crystal can be so doped or so heated isn't calculated.", "The remaining notes are on the crystal's structure and ground state.", "The gap in r²SCAN is typically 20 to 30% too narrow, by our tests."], "caution": "Some of these results are doubtful; see the notes after them.", "structure": {"cell": {"a": 4.028, "c": 24.096}, "sites": [["La", "4e", 0, 0, 0.33], ["Hf", "4e", 0, 0, 0.0803], ["O", "2a", 0, 0, 0], ["O", "8g", 0, 0.5, 0.1019], ["S", "4e", 0, 0, 0.204]], "relaxed_in": "r²SCAN", "starting_structure": "a calculated one, made by putting other elements into a structure from the Materials Project or the Crystallography Open Database and relaxing it with the learned potential PET-OMat"}, "values": {"net_doping_per_cm3": [1e+18, 1e+19, 1e+20, 1e+21], "seebeck_coefficient_microvolt_per_K": {"300 K": [495, 298, 125, 34], "600 K": [599, 402, 216, 89], "900 K": [674, 476, 285, 139]}, "seebeck_coefficient_with_scattering_by_density_of_states_microvolt_per_K": {"300 K": [461, 263, 76, -11], "600 K": [534, 336, 145, 16], "900 K": [590, 392, 199, 52]}, "seebeck_coefficient_by_axis_microvolt_per_K": {"a": {"300 K": [495, 298, 124, 30], "600 K": [597, 400, 214, 87], "900 K": [671, 474, 283, 138]}, "c": {"300 K": [null, null, null, 144], "600 K": [null, null, null, 162], "900 K": [822, 622, 416, 170]}}, "conductivity_over_relaxation_time_1e18_per_ohm_m_s": {"300 K": [0.037, 0.36, 3.2, 20], "600 K": [0.029, 0.29, 2.7, 19], "900 K": [0.024, 0.24, 2.3, 18]}, "conductivity_over_relaxation_time_by_axis_1e18_per_ohm_m_s": {"a": {"300 K": [0.055, 0.55, 4.8, 28], "600 K": [0.044, 0.43, 4.0, 27], "900 K": [0.035, 0.35, 3.4, 26]}, "c": {"300 K": [null, null, null, 2.0], "600 K": [null, null, null, 2.0], "900 K": [0.0011, 0.011, 0.12, 1.9]}}, "fermi_level_below_the_valence_band_top_eV": {"300 K": [-0.1, -0.03, 0.05, 0.23], "600 K": [-0.24, -0.12, 0.01, 0.22], "900 K": [-0.42, -0.24, -0.06, 0.19]}, "conductivity_mass_in_electron_masses": {"300 K": [0.76, 0.77, 0.88, 1.4], "600 K": [0.96, 0.97, 1.0, 1.5], "900 K": [1.2, 1.2, 1.2, 1.6]}, "seebeck_mass_in_electron_masses": {"300 K": [1.0, 1.0, 1.0, 1.1], "600 K": [1.1, 1.1, 1.2, 1.6], "900 K": [1.3, 1.4, 1.4, 1.8]}, "highest_power_factor_over_relaxation_time_1e10_W_per_m_K2_s": {"300 K": 5.4, "600 K": 15, "900 K": 34}, "doping_at_that_power_factor_per_cm3": {"300 K": 3e+20, "600 K": 4e+20, "900 K": 1e+21}, "seebeck_coefficient_at_that_power_factor_microvolt_per_K": {"300 K": 82, "600 K": 130, "900 K": 139}, "with_a_coefficient_of_at_least_100_microvolt_per_K": {"highest_power_factor_over_relaxation_time_1e10_W_per_m_K2_s": {"300 K": 5.1}, "doping_at_that_power_factor_per_cm3": {"300 K": 2e+20}, "seebeck_coefficient_at_that_power_factor_microvolt_per_K": {"300 K": 100}}, "gap_of_these_bands_eV": 3.21}, "ground_state": {"method": "r²SCAN", "program": "dft", "energy_above_hull_meV_per_atom": 0, "magnetic_order": "none"}, "notes_on_the_results": {"notes": ["The bands are r²SCAN's, corrected by a fit to HSE06's own levels at 36 k-points. Near the edges the fit misses a point that is left out of it by about 2 meV, on average.", "The bands have a gap of 3.21 eV, against a gap of 2.60 eV in r²SCAN with spin–orbit coupling. HSE06 places f bands only roughly, so these results would be unreliable if the narrow f bands of La lay near a band edge, which this calculation doesn't tell.", "The sums count the calculated bands' states within 1.2 eV of the band edges, with BoltzTraP2's limit on the Fermi function's argument (fd._FD_XMAX) set to 60. For the second set, our script finds the mean squared velocity at each energy in bins of 0.005 meV, on up to eight randomly shifted k-meshes.", "BoltzTraP2 interpolated the bands from 184 k-points that symmetry leaves distinct, and misses further points near the edges by about 1 meV. The crystal's lattice planes lie up to 12.0 Å apart, so each k-point near a band edge was put on a line of 12 across the zone, at right angles to those planes. As a check, the sums were repeated with lines of half as many, and with a Fourier series that is smoother from one line to the next, each time with other random shifts. That changes the given tables of Seebeck coefficients and conductivities by 1% or less, with a coefficient's size taken as at least 86 μV/K and at most 500. The values along an axis are null wherever it conducts under 2% as well as the best, since the fit's errors of a few meV can exceed the bands' own dispersion along it.", "The values without an axis are for grains of all orientations side by side. It can conduct under 5% as well along c as it does at best, so the coefficient there is of little use.", "The highest power factor is sought among the dopings of 10¹⁷ to 10²¹ per cm³ that give the coefficient the carriers' own sign, and leave the Fermi level within 0.5 eV of the gap. At 900 K it is still rising at one of those limits. At 300 K its coefficient is under 100 μV/K in size, so the carriers' own conduction of heat would leave a poor thermoelectric."]}, "run_times": {"this_property": ["r²SCAN+SOC single point with band energies, 4 runs (11 atoms, 49 k-points): from 11 s (bands at 27 k-points) to 16 s (bands at 52 k-points) on 16 vCPUs (AMD EPYC), summing to 52 s.", "r²SCAN+SOC single point with band energies (11 atoms, 49 k-points, bands at 6 k-points): 13 s on 4 vCPUs (AMD EPYC).", "Gaussian-process model of a hybrid's correction to the bands, 3 runs: 1 s each on 4 vCPUs (Intel Xeon), summing to 3 s.", "HSE06+SOC single point with band energies, 2 runs (11 atoms, 25 k-points, light settings): 66 s (bands at 12 k-points) and 76 s (bands at 18 k-points) on 16 vCPUs (AMD EPYC).", "r²SCAN+SOC single point with band energies (11 atoms, 49 k-points, bands at 80 k-points): 40 s on 16 vCPUs (Intel Xeon).", "BoltzTraP2, band interpolation and Boltzmann transport, 3 runs (11 atoms, 9 bands): from 12 s to 16 s (both of those: 184 irreducible k-points) on 4 vCPUs (AMD EPYC), summing to 41 s.", "Together these used 66 vCPU-minutes."]}}